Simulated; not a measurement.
{"formula": "K3NpCl6", "space_group": "P2_1/c", "property": "magnetic ground state among collinear orders", "method": {"name": "r²SCAN+rVV10", "program": "dft", "known_error": "On compounds of Ce, Yb and the actinides in our tests, it told rightly whether a magnet has a net moment or is an antiferromagnet in 29 of 41, and gave moments to 30 of 43 that have no magnetic order."}, "notes": ["The moments are spins alone, and a site's is that within a sphere whose radius is about 0.4 of its atom's shortest bond.", "The values with spin–orbit coupling rest on a further run, with no atom moved and the spins started along c. All the others leave it out. A small change in an actinide's spin doesn't show that the coupling matters little.", "A partly filled 5f shell has several states in r²SCAN, and a calculation can end in one that is up to 0.1 eV per atom above the lowest, with another gap and another ranking of the magnetic orders.", "The moments on neptunium are the spins alone, without the orbital moment, which opposes the spin and is usually as large or larger. The real moments on neptunium, and their order, may be quite different, or they may vanish.", "r²SCAN puts the filled 5f levels of neptunium too high and the empty ones too low, so the real gap may be much wider than r²SCAN's, as it was by 1.5 to 2 eV in our tests of three dioxides.", "With spin–orbit coupling a gap in r²SCAN+rVV10 is usually too narrow, so it needn't be nearer the real one than the gap without."], "caution": "Some of these results are doubtful; see the notes after them.", "values": {"magnetic_order": "ferromagnetic", "kind_of_order_is_decided_in_this_method": false, "net_moment_μB_per_formula_unit": 4.0, "magnetisation_T": 0.15, "site_moments_μB": {"Np": 3.68}, "with_spin_orbit": {"sizes_of_spin_moments_μB": {"Np": 3.56}, "net_spin_moment_μB_per_formula_unit": 3.88}, "without_it_on_the_same_k_points": {"sizes_of_spin_moments_μB": {"Np": 3.68}, "net_spin_moment_μB_per_formula_unit": 4.0}, "list_of_orders": [{"order": "spins opposed in all of the Np–Np pairs at 7.31 Å and half at 7.49 Å", "energy_meV_per_magnetic_atom": -0.2}, {"order": "spins opposed in none of the Np–Np pairs at 7.31 Å and all at 7.49 Å", "energy_meV_per_magnetic_atom": -0.2}, {"order": "spins opposed in all of the Np–Np pairs at 7.31 Å and none at 7.49 Å", "energy_meV_per_magnetic_atom": -0.1}, {"order": "spins opposed in all of the Np–Np pairs at 7.31 Å and all at 7.49 Å", "energy_meV_per_magnetic_atom": -0.1}, {"order": "parallel spins", "energy_meV_per_magnetic_atom": 0}]}, "structure": {"cell": {"a": 7.306, "b": 8.022, "c": 12.661, "beta": 123.2}, "sites": [["K", "2a", 0, 0, 0], ["K", "4e", 0.212, 0.0856, 0.7468], ["Np", "2d", 0.5, 0, 0.5], ["Cl", "4e", 0.1331, 0.1776, 0.4355], ["Cl", "4e", 0.261, 0.7097, 0.4244], ["Cl", "4e", 0.4062, 0.0642, 0.2627]], "relaxed_in": "r²SCAN+rVV10", "starting_structure": "a calculated one from the Alexandria database"}, "ground_state": {"method": "r²SCAN+rVV10", "program": "dft", "energy_above_hull_meV_per_atom": 44}, "notes_on_the_results": {"notes": ["By their coarse meshes of k-points, the list's energies can be several meV off.", "The magnetic order is undecided, since the lowest states are too close to rank with confidence. One of them has opposed spins and no net moment, and the values are for another. The spins lie 7.3 Å or more apart and hardly couple, so they would be paramagnetic at all but the lowest temperatures.", "This is the lowest state found from six collinear starts. The list's distances and energies, per Np, are from rougher runs with fewer k-points, on the structure relaxed from parallel spins. The differences below zero are too small for those runs to tell, and the lowest had no final run. The list leaves out further states, from 0.0 up."]}}